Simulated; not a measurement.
{"film": "amorphous SiO₂ of ordinary density, built by bond switching", "guest": "Zr", "method": "Plane-wave PAW DFT in our DFT code, at Γ, in fixed periodic cells with one added atom of the guest. Many starts were proposed by a learned potential, and r²SCAN found every structure here, with a cutoff of 330 eV, coarse grids and a held total spin. Energies are single points at those structures, with a free spin and the program's search for lower electronic states, in r²SCAN, r²SCAN+rVV10 and PBEsol at 570 eV, and in HSE06 and DD-PBE0 at 510 eV. (The cutoffs are smooth, and the program's warnings quote their upper ends, 10% higher.) Another method may prefer another site, spin or path than r²SCAN's. DD-PBE0 is PBE0 with 1/ε∞ of exact exchange, here 0.47. A full shell with a wide gap was tested for a magnetic state only in r²SCAN. There is no spin–orbit coupling, and no thermal or zero-point term. A cell's highest filled and lowest empty Kohn–Sham levels are given where they lie at the guest, shifted for its images, which can put them outside the gap.", "cells": "The film is modelled by 5 periodic cells, with no surface, which were chosen from 12 for a low energy and a wide gap. Each was built from chosen groups, with no dangling bond, by Wooten, Winer and Weaire's bond switching on our own rough springs, at a chosen 2.2 g/cm³, so its chemistry is assumed, and a deposited film has more defects. The learned potential PET-MAD-S 1.6 then relaxed each, with or without a brief anneal, and kept whichever of 50 or more local disturbances lowered it, and r²SCAN+rVV10 relaxed it to zero stress. This record uses 2 of them.", "check_against_measurements": "We found no measured energy of solution or charge level to check these against. Ten ions' bonds in silica, two silicate glasses and As₂Se₃ were a mean of 3.7% from those in X-ray absorption, and mostly too long, which missed our mark of 3%. The measured ions have compensating charges nearby, which these lack, and six are in a glass of another composition.", "known_errors": "Cells scatter by a median 0.14 eV, and in 10 trials another seed's first search moved the stablest energy by a mean of 0.15 eV (each about 6% of a typical one), and at worst by 0.65 eV. In cells four times as large, 9 energies at charge +1 moved by a mean of 0.02 eV (about 1%), 16 at +2 by 0.10 eV (2%), and 10 at higher charges by 0.25 eV (5%), and at worst by 0.53 eV. About a tenth of charged sites have a potential that is centred away from the guest, and can be further off. VASP's r²SCAN, at the same structures, differed from 21 energies of solution by a mean of 0.04 eV (1.5%). A search twice as hard found a site over 0.1 eV lower for 16 of 81 charges, and ended that much higher for 3. Real films have rarer and deeper sites, and other defects, than a few small cells do, and their density may differ.", "film_alone": {"atoms_in_a_cell": {"Si": 36, "O": 72}, "density_g_per_cm3": 2.27, "r²SCAN_permittivity_at_Γ_as_a_median_of_three_cells": {"static": 3.81, "optical": 2.13}, "gap_at_Γ_eV": {"r²SCAN": 6.45, "r²SCAN+rVV10": 6.32, "PBEsol": 5.72, "HSE06": 7.55, "DD-PBE0": 10.63}}, "definitions": "An energy of solution is that of moving one atom from its own crystal (hcp Zr, relaxed in each semilocal method on a dense mesh), or from the vacuum, to the lowest site found in a cell. Any electrons go to or from the middle of that method's gap. A real contact sets another Fermi level, and each eV higher adds the charge × 1 eV, so a negative energy needn't mean that the metal dissolves. A charge is the whole cell's, and needn't be the guest's oxidation state. Its images are corrected by Kumagai and Oba's scheme. Charges from 0 to +3 were tried. A learned potential relaxed over 100 starts in a cell, in its voids and its bonds, and at each charge r²SCAN relaxed the lowest few and some others. In cell 2 r²SCAN also started from low sites found there for Hf. The guest replaces no atom, so a slow reaction with the film could end lower. A charge has values only if r²SCAN leaves no loose electron, hole or spin in the film in at least half of the cells, though the film's own bonds may take up or give a pair of electrons. A level under 0 or over the gap lies in a band. Two of the film's atoms count as bonded up to 0.33 Å over their covalent radii's sum, unless both are Si, Ge, B or P and they share two or more N, O or C neighbours. A bond is listed as broken or made only if their distance also changes by over 0.5 Å, and a metal's contacts with metals, Si or Ge aren't listed.", "stablest_charge_at_mid-gap": {"r²SCAN": "+1", "r²SCAN+rVV10": "+1", "PBEsol": "+1", "HSE06": "+1", "DD-PBE0": "+1"}, "its_mean_energy_of_solution_eV": {"from_its_crystal": {"r²SCAN": 1.1, "r²SCAN+rVV10": 0.95, "PBEsol": 1.31}, "from_the_free_atom": {"r²SCAN": -4.56, "r²SCAN+rVV10": -5.01, "PBEsol": -5.48, "HSE06": -4.79, "DD-PBE0": -4.93}}, "references'_moments_μB": {"the_free_atom": 4.0}, "mean_charge_levels_over_the_valence_edge_eV": {"r²SCAN": {"+3/+2": 0.92, "+2/+1": 2.76, "+1/0": 4.1}, "r²SCAN+rVV10": {"+3/+2": 0.94, "+2/+1": 2.75, "+1/0": 4.09}, "PBEsol": {"+3/+2": 0.36, "+2/+1": 2.64, "+1/0": 3.46}, "HSE06": {"+3/+2": 1.8, "+2/+1": 3.57, "+1/0": 4.97}, "DD-PBE0": {"+3/+2": 4.09, "+2/+1": 5.25, "+1/0": 7.05}}, "methods_agree_on": {"the_stablest_charge": true, "the_sign_from_its_crystal": true, "the_sign_from_the_free_atom": true}, "by_charge": {"0": {"mean_from_its_crystal_eV": {"r²SCAN": 1.99, "r²SCAN+rVV10": 1.87, "PBEsol": 1.91}, "mean_from_the_free_atom_eV": {"r²SCAN": -3.68, "r²SCAN+rVV10": -4.08, "PBEsol": -4.88, "HSE06": -3.6, "DD-PBE0": -3.19}, "r²SCAN_lowest_sites": {"cell 1": {"from_its_crystal_eV": 2.12, "film's_bonds_changed": {"broken": {"Si–O": 2}}, "neighbours_Å": "O 1.95, O 1.98, O 2.16, O 2.24, O 2.31, O 2.86", "guest's_Bader_charge_e": 2.52, "cell's_moment_μB": 0, "highest_filled_level": {"over_the_film's_valence_edge_eV": 2.87, "share_on_the_guest": 0.04}, "lowest_empty_level": {"over_the_film's_valence_edge_eV": 5.63, "share_on_the_guest": 0.59}, "atoms_within_3.6_Å_of_the_guest_xyz": "O -1.52 0.85 -0.88; O 1.13 1.00 1.29; O 0.89 -1.89 -0.53; O -1.35 0.10 1.78; O 2.04 0.12 -1.07; Si -2.33 -1.03 0.92; O 0.67 2.13 -1.79; O 0.11 -2.37 2.15; Si -0.11 -3.10 -0.93; Si 2.16 1.50 -1.93; Si 1.34 0.93 2.87; Si 2.55 -1.60 -1.38; O -1.25 -2.46 -1.88; Si -2.67 1.92 -1.20"}, "cell 2": {"from_its_crystal_eV": 1.86, "film's_bonds_changed": {"broken": {"Si–O": 3}, "made": {"Si–Si": 1}}, "neighbours_Å": "O 1.93, O 2.00, O 2.05, O 2.42, Si 2.69", "cell's_moment_μB": 0, "highest_filled_level": {"over_the_film's_valence_edge_eV": 2.03, "share_on_the_guest": 0.27}, "lowest_empty_level": {"over_the_film's_valence_edge_eV": 5.26, "share_on_the_guest": 0.62}, "atoms_within_3.6_Å_of_the_guest_xyz": "O -0.36 -1.38 -1.30; O 1.04 -1.31 1.09; O -0.58 1.73 -0.95; O -0.86 1.70 1.49; Si 2.26 1.42 -0.35; Si -1.10 2.75 0.16; O 3.03 0.88 0.97; Si 2.09 -2.48 0.75; Si -1.43 -2.20 -2.20; O 1.91 2.93 0.19"}}}, "+1": {"mean_from_its_crystal_eV": {"r²SCAN": 1.1, "r²SCAN+rVV10": 0.95, "PBEsol": 1.31}, "mean_from_the_free_atom_eV": {"r²SCAN": -4.56, "r²SCAN+rVV10": -5.01, "PBEsol": -5.48, "HSE06": -4.79, "DD-PBE0": -4.93}, "r²SCAN_lowest_sites": {"cell 1": {"from_its_crystal_eV": 1.53, "charge_correction_in_that_eV": 0.46, "film's_bonds_changed": {"broken": {"Si–O": 1}}, "neighbours_Å": "O 1.93, O 2.17, O 2.22, O 2.36, O 2.50, O 2.54", "guest's_Bader_charge_e": 2.19, "cell's_moment_μB": 1.0, "guest's_Hirshfeld_moment_μB": 0.77, "highest_filled_level": {"over_the_film's_valence_edge_eV": 3.01, "share_on_the_guest": 0.67}, "lowest_empty_level": {"over_the_film's_valence_edge_eV": 4.65, "share_on_the_guest": 0.61}, "atoms_within_3.6_Å_of_the_guest_xyz": "O 0.96 0.73 1.50; O 1.89 -0.14 -1.06; O 0.56 -2.09 -0.49; O 0.24 1.64 -1.69; O -1.73 0.05 1.81; O -2.49 -0.04 -0.49; Si 1.84 1.19 -1.97; Si -2.90 -0.73 0.96; Si 2.26 -1.94 -1.27; Si 1.01 0.73 3.11; Si -0.40 -3.38 -0.77; O -0.49 -2.43 2.46"}, "cell 2": {"from_its_crystal_eV": 0.68, "charge_correction_in_that_eV": 0.48, "film's_bonds_changed": {"broken": {"Si–O": 2}, "made": {"Si–Si": 1}}, "neighbours_Å": "O 1.92, O 1.94, O 2.41, O 2.44, O 2.45", "cell's_moment_μB": 1.0, "guest's_Hirshfeld_moment_μB": 0.77, "highest_filled_level": {"over_the_film's_valence_edge_eV": 3.35, "share_on_the_guest": 0.67}, "lowest_empty_level": {"over_the_film's_valence_edge_eV": 5.0, "share_on_the_guest": 0.65}, "atoms_within_3.6_Å_of_the_guest_xyz": "O 1.01 -1.34 0.94; O -0.53 -0.92 -1.62; O 0.49 2.07 -1.13; O 2.33 0.74 -0.01; O -0.78 2.11 0.97; O -2.18 -1.97 0.79; Si -0.72 2.98 -0.44; Si 2.13 2.16 -0.81; Si 2.15 -2.37 0.43; O -1.25 0.69 3.10; Si -1.54 -1.69 -2.63; Si -1.68 2.07 2.37; O 1.84 -2.86 -1.07"}}}, "+2": {"mean_from_its_crystal_eV": {"r²SCAN": 1.57, "r²SCAN+rVV10": 1.36, "PBEsol": 1.52}, "mean_from_the_free_atom_eV": {"r²SCAN": -4.1, "r²SCAN+rVV10": -4.6, "PBEsol": -5.26, "HSE06": -4.59, "DD-PBE0": -4.87}, "r²SCAN_lowest_sites": {"cell 1": {"from_its_crystal_eV": 2.23, "charge_correction_in_that_eV": 1.73, "film's_bonds_changed": {"broken": {"Si–O": 1}}, "neighbours_Å": "O 1.88, O 2.05, O 2.11, O 2.34, O 2.39, O 2.41", "guest's_Bader_charge_e": 2.67, "cell's_moment_μB": 0, "highest_filled_level": {"over_the_film's_valence_edge_eV": -0.01, "share_on_the_guest": 0.03}, "lowest_empty_level": {"over_the_film's_valence_edge_eV": 2.11, "share_on_the_guest": 0.66}, "atoms_within_3.6_Å_of_the_guest_xyz": "O 1.00 0.67 1.44; O 0.45 -1.97 -0.34; O 1.85 -0.07 -1.02; O 0.26 1.70 -1.59; O -2.34 0.05 -0.47; O -1.62 0.07 1.79; Si 1.86 1.28 -1.94; Si -2.86 -0.68 0.98; Si 2.31 -1.87 -1.24; Si 1.09 0.75 3.09; Si -0.42 -3.34 -0.72; O -0.46 -2.42 2.50; O -1.67 -2.73 -1.53"}, "cell 2": {"from_its_crystal_eV": 0.91, "charge_correction_in_that_eV": 1.79, "film's_bonds_changed": {"broken": {"Si–O": 2}, "made": {"Si–Si": 1}}, "neighbours_Å": "O 1.88, O 1.88, O 2.27, O 2.32, O 2.39, O 2.91", "guest's_Bader_charge_e": 2.65, "cell's_moment_μB": 0, "lowest_empty_level": {"over_the_film's_valence_edge_eV": 2.56, "share_on_the_guest": 0.68}, "atoms_within_3.6_Å_of_the_guest_xyz": "O -0.44 -0.83 -1.62; O 0.96 -1.39 0.82; O 2.17 0.63 -0.22; O -0.92 1.97 0.82; O 0.40 2.01 -1.22; O -2.19 -1.77 0.76; Si -0.85 2.92 -0.58; Si 2.06 2.12 -0.97; Si 2.09 -2.46 0.29; O -1.30 0.62 2.92; Si -1.47 -1.62 -2.68; Si -1.77 2.03 2.27; Si 3.55 -0.04 0.53"}}}, "+3": {"mean_from_its_crystal_eV": {"r²SCAN": 3.88, "r²SCAN+rVV10": 3.58, "PBEsol": 4.02}, "mean_from_the_free_atom_eV": {"r²SCAN": -1.79, "r²SCAN+rVV10": -2.37, "PBEsol": -2.77, "HSE06": -2.62, "DD-PBE0": -3.64}, "r²SCAN_lowest_sites": {"cell 1": {"from_its_crystal_eV": 4.0, "charge_correction_in_that_eV": 3.64, "film's_bonds_changed": "none", "neighbours_Å": "O 2.23, O 2.28, O 2.32, O 2.33, O 2.39, O 2.44, O 2.61, O 2.86", "guest's_Bader_charge_e": 2.24, "cell's_moment_μB": 1.0, "guest's_Hirshfeld_moment_μB": 0.8, "highest_filled_level": {"over_the_film's_valence_edge_eV": 0.03, "share_on_the_guest": 0.74}, "lowest_empty_level": {"over_the_film's_valence_edge_eV": 1.37, "share_on_the_guest": 0.71}, "atoms_within_3.6_Å_of_the_guest_xyz": "O 0.42 1.46 -1.64; O 1.23 1.85 0.52; O 0.34 -1.39 1.82; O -1.72 -1.48 0.51; O -0.78 1.36 1.80; O -2.28 0.59 -0.62; O 2.22 -0.53 -1.28; O 0.62 -2.50 -1.24; Si 0.76 1.90 2.11; O 0.24 -0.60 -2.97; Si -0.90 -2.49 1.57; Si 1.39 -1.54 -2.29; Si -3.03 -0.43 0.48; Si 1.18 2.73 -0.91; Si -0.08 0.98 -3.15; O 3.00 -0.98 1.03; O 1.43 0.73 2.96; Si 1.16 -0.85 3.21"}, "cell 2": {"from_its_crystal_eV": 3.76, "charge_correction_in_that_eV": 3.74, "film's_bonds_changed": "none", "neighbours_Å": "O 2.21, O 2.22, O 2.29, O 2.29, O 2.30, O 2.31", "guest's_Bader_charge_e": 2.24, "cell's_moment_μB": 1.0, "guest's_Hirshfeld_moment_μB": 0.81, "highest_filled_level": {"over_the_film's_valence_edge_eV": -0.04, "share_on_the_guest": 0.74}, "lowest_empty_level": {"over_the_film's_valence_edge_eV": 1.29, "share_on_the_guest": 0.7}, "atoms_within_3.6_Å_of_the_guest_xyz": "O 1.47 1.62 0.30; O -0.28 -0.11 2.20; O 1.81 -1.28 -0.57; O -0.51 -2.04 -0.92; O -0.74 2.11 -0.56; O -2.12 0.51 0.78; Si 0.41 2.89 0.34; Si 0.98 -2.75 -0.51; Si -2.36 1.88 -0.14; O 1.89 0.68 -2.26; Si -1.94 0.24 2.42; Si 2.91 -0.27 -1.39; O 0.73 -3.11 1.03; O -0.12 2.86 1.83"}}}}, "doubts": ["The cells are too small for a higher charge, which may be stabler."], "run_times": ["the guest's starting places, by geometry alone, 2 runs: 10 to 12 s each on 4 vCPUs (AMD EPYC 9755).", "relaxations with a learned potential, and not DFT, 16 runs (109 atoms): 5 to 18 s each on one shared H100.", "relaxations at each charge, in r²SCAN at the searches' cutoff, in our DFT code, 2 runs (109 atoms): 125 to 147 s each on one H100.", "relaxations at each charge, in r²SCAN at the searches' cutoff, in our DFT code, 5 runs (109 atoms): 165 to 691 s each on 4 vCPUs (AMD EPYC 9755).", "single points in r²SCAN, then r²SCAN+rVV10, then PBEsol, with the search for lower states, in our DFT code, 10 runs (108 to 109 atoms): 51 to 419 s each on 8 vCPUs (AMD EPYC, AMD EPYC 9755).", "single points in HSE06, then DD-PBE0, with the search for lower states, in our DFT code, 2 runs (108 atoms): 14 to 21 s each on one H200.", "relaxations of the film with the guest taken out, in r²SCAN at the searches' cutoff, in our DFT code, 5 runs (108 atoms): 226 to 392 s each on 4 vCPUs (AMD EPYC 9755).", "single points in r²SCAN, with the search for lower states, in our DFT code (108 atoms): 62 s on 8 vCPUs (AMD EPYC 9755).", "single points in HSE06, then DD-PBE0, with the search for lower states, in our DFT code, 8 runs (109 atoms): 26 to 43 s each on one H100.", "the free atom in r²SCAN, in our DFT code (1 atoms): 1,480 s on 8 vCPUs (AMD EPYC 9755).", "the free atom in r²SCAN+rVV10, in our DFT code (1 atoms): 1,393 s on 8 vCPUs (AMD EPYC 9755).", "the free atom in PBEsol, in our DFT code (1 atoms): 1,204 s on 8 vCPUs (AMD EPYC 9755).", "the free atom in HSE06, in our DFT code (1 atoms): 2,988 s on 8 vCPUs (AMD EPYC 9755).", "the free atom in DD-PBE0, in our DFT code (1 atoms): 4,196 s on 8 vCPUs (AMD EPYC 9755).", "the guest's own crystal, relaxed in r²SCAN, in our DFT code (2 atoms): 22 s on 8 vCPUs (AMD EPYC 9755).", "the guest's own crystal, relaxed in r²SCAN+rVV10, in our DFT code (2 atoms): 23 s on 8 vCPUs (AMD EPYC 9755).", "the guest's own crystal, relaxed in PBEsol, in our DFT code (2 atoms): 19 s on 8 vCPUs (AMD EPYC 9755)."]}